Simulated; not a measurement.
{"material": "amorphous SiO₂/largely crystalline HfO₂ with an oxide layer of 75% Gd and 25% Be", "family": "dipole layers between amorphous silica and largely crystalline hafnia", "design": {"dopant": "Be", "codopant": "Gd", "share": 75}, "added_cations_1e14_per_cm2": {"Be": 1.81, "Gd": 5.44}, "method": "Learned potentials made this structure. NEP89 quenched the two films, and PET-MAD relaxed them, and then, with every mass set to 25 u, melted the middle of the stack at 5000 K, held it at 3200 K for 4.5 ps, cooled it to 1400 K in 9 ps and then to 100 K, and relaxed it. r²SCAN in VASP at 420 eV (PAW, Γ point, dipole correction) then relaxed it for up to 12 steps, towards 0.12 eV/Å. Atoms tagged 0 stayed where the potentials put them, and those tagged 2 moved as one body. A threshold shift is the vacuum step of a blank, which is the same stack with a layer of HfO₂, less this stack's. The learned potential is poor for open 4f shells, so it melted Y in place of Gd, and only the DFT relaxation tells the two apart. There Gd is trivalent, with its 4f electrons held in the core, so their levels are left out of the gap. Our DFT code has no PAW file of Eu, Gd or Yb with 4f in the core, so VASP calculated these cells. The undoped ones are our DFT code's.", "check_against_measurements": "This method missed its check: for six elements, differences between mean shifts were 0.32 V off, where 0.25 was allowed and predicting no change gives 0.44. That supports a large change's direction, and not its size. The other quantities are unchecked. No measured shift was compared for Be. Measured with Gd alone, in other stacks: about −0.35 V from a cap of unknown dose, though +0.11 V without the gate's silicon overlayer (Caraveo-Frescas et al., Applied Physics Letters, 2012).", "limits": "There is no silicon channel, gate metal or fixed charge, and the layer was put at the interface by hand. The potentials have no explicit long-range electrostatics. PET-MAD's energies favour large dipoles more than r²SCAN's do, so it probably exaggerates differences between layers. The slab's free faces can set its gap. The melt's height is fixed by an assumed volume for each oxide, which the added thickness mostly repeats.", "note": "This is one small glass. Its step scatters from glass to glass by 0.6 to 1.2 V, depending on the layer, so only the mean of many is a prediction. A state's shares are of its weight inside VASP's PAW spheres, and another division would give other shares.", "zero_of_the_shifts": "The blank only adds HfO₂ to HfO₂, which should shift nothing, yet its vacuum step lies 0.26 ± 0.05 V from that of the stack with no layer, for an unknown cause. So the zero of these shifts is unsure by about that much, and those from the blank were mostly more negative than the measured ones.", "threshold_shift_of_all_cells_V": {"mean": -0.339, "standard_error": 0.062, "cells": 125, "mean_from_the_stack_with_no_layer": -0.072}, "r2SCAN": {"vacuum_step_hafnia_less_silica_eV": -0.434, "slab_gap_eV": 4.337, "highest_filled_state_shares": {"Si": 0.0, "O": 0.92, "Hf": 0.08, "Gd": 0.01, "Be": 0.0}, "lowest_empty_state_shares": {"Si": 0.0, "O": 0.14, "Hf": 0.81, "Gd": 0.05, "Be": 0.0}, "threshold_shift_V": -0.832, "largest_force_left_eV_per_angstrom": 0.205, "dopants": {"Be": {"effective_coordination_number": 2.91, "oxygen_bond_angstrom": 1.518, "share_of_its_oxygens_on_Si": 0.33, "share_of_its_oxygens_on_Hf": 0.67}, "Gd": {"effective_coordination_number": 5.63, "oxygen_bond_angstrom": 2.322, "share_of_its_oxygens_on_Si": 0.62, "share_of_its_oxygens_on_Hf": 0.55}}, "Si_O_Si_bridges": 37, "oxygens_on_one_Si": 22, "O_O_bonds": 0}, "structure_from_the_learned_potentials": {"cell_angstrom": [10.5, 10.5, 29.0], "elements": "Si O Si O O O O O O Si O O Si O O O Si O O O Si O O O Si O O O O O Si O Si Si Si Si Si Si O O O O O Si Si O O O Si O O Si O Si Si O O Si O Si O O O O Si O O O O O Si O O O O Hf O O O O Hf O O Hf O Hf Hf O O O O O Hf O Hf O Hf O Hf Hf Hf O Hf O Hf O Hf O Hf O O Hf O O Hf O Hf O O O O O O Hf Hf Hf Hf O O O O Hf O O O O O O O O O Hf O O O O O O Gd Gd O Be Gd O O Be O O O O Gd Gd Gd", "tags": "1101011001111011100000001111101011110001110010010010100110011011100100011222211212221212111121121112121222112221121122111211122112222222111122121111111111111111111", "positions_angstrom": [[8.632, 0.596, 11.116], [5.722, 8.746, 10.071], [9.562, 9.841, 6.624], [1.825, 10.224, 13.177], [8.583, 8.67, 6.016], [1.47, 2.624, 12.576], [0.031, 8.24, 12.765], [3.155, 3.699, 8.179], [9.185, 4.072, 5.919], [2.418, 6.41, 10.9], [5.21, 9.321, 12.618], [3.427, 9.672, 10.632], [7.286, 8.462, 9.838], [2.905, 9.26, 7.912], [1.913, 7.626, 9.949], [5.748, 3.149, 10.113], [2.364, 9.138, 9.471], [1.441, 1.63, 7.615], [7.373, 2.01, 6.099], [2.531, 6.176, 7.629], [7.741, 3.559, 6.55], [5.068, 5.57, 7.909], [2.299, 7.861, 5.689], [6.284, 1.317, 8.37], [4.994, 9.73, 11.124], [1.161, 3.006, 9.962], [8.217, 9.706, 10.332], [7.741, 5.261, 12.469], [3.38, 1.911, 11.021], [8.574, 0.166, 7.641], [6.965, 6.639, 12.243], [7.752, 3.458, 8.206], [4.093, 6.61, 13.374], [6.969, 2.492, 9.265], [4.938, 2.15, 11.169], [9.231, 2.634, 16.249], [7.122, 0.737, 7.114], [2.515, 6.272, 6.012], [0.587, 4.054, 7.635], [4.332, 7.727, 14.477], [7.886, 0.761, 12.563], [3.494, 5.561, 10.042], [2.121, 0.061, 5.711], [1.067, 1.28, 6.046], [8.187, 7.143, 14.88], [4.037, 5.784, 5.535], [10.129, 0.573, 5.712], [1.228, 10.207, 9.76], [3.575, 5.255, 8.463], [0.416, 9.106, 7.136], [9.807, 3.921, 12.006], [7.108, 8.424, 6.715], [8.291, 8.505, 15.753], [5.492, 5.781, 6.348], [1.964, 9.177, 6.586], [7.636, 7.183, 10.827], [5.402, 6.47, 12.373], [1.657, 3.068, 8.351], [7.347, 8.009, 8.275], [0.8, 3.634, 11.476], [9.518, 6.211, 14.667], [6.373, 9.893, 6.556], [2.926, 7.006, 12.292], [1.232, 5.312, 11.341], [0.693, 9.158, 13.906], [0.985, 2.749, 5.337], [1.237, 5.369, 5.463], [8.086, 1.942, 10.312], [6.233, 7.219, 6.082], [6.572, 4.59, 6.022], [0.334, 4.105, 6.034], [7.721, 7.652, 13.346], [5.376, 9.464, 17.969], [2.298, 8.21, 21.843], [0.535, 3.277, 23.658], [4.047, 7.096, 22.129], [5.793, 5.69, 21.644], [0.47, 1.452, 19.956], [4.158, 1.529, 19.957], [7.552, 0.47, 23.594], [5.946, 0.309, 19.379], [4.043, 3.281, 23.656], [0.542, 0.468, 23.6], [4.041, 1.846, 22.131], [8.588, 4.021, 19.487], [0.547, 7.094, 22.136], [4.618, 3.434, 14.405], [7.539, 3.279, 23.654], [5.502, 1.452, 17.672], [6.976, 6.305, 15.469], [2.523, 10.198, 16.118], [3.722, 5.13, 13.937], [9.29, 4.429, 23.231], [6.522, 3.742, 14.755], [9.4, 5.728, 19.529], [2.286, 0.433, 21.646], [9.308, 0.55, 19.148], [2.546, 9.521, 18.698], [1.696, 0.758, 11.409], [2.289, 4.428, 23.231], [2.281, 0.739, 19.471], [5.791, 2.961, 21.836], [1.383, 8.838, 17.149], [4.04, 5.72, 23.597], [0.537, 1.843, 22.129], [4.054, 8.529, 23.658], [4.464, 0.109, 16.481], [0.539, 6.975, 20.097], [5.792, 4.43, 23.225], [7.547, 8.529, 23.656], [5.798, 8.213, 21.834], [5.539, 5.72, 19.566], [9.165, 6.59, 17.704], [9.29, 5.689, 21.65], [2.161, 6.046, 19.351], [1.817, 6.899, 17.539], [9.3, 9.682, 23.227], [9.301, 8.211, 21.842], [4.025, 6.967, 20.001], [0.656, 4.831, 18.661], [7.694, 9.76, 19.226], [0.552, 8.526, 23.663], [10.35, 9.715, 18.112], [6.61, 4.733, 16.584], [4.207, 3.01, 18.146], [7.543, 1.845, 22.125], [5.8, 9.678, 23.226], [1.073, 8.235, 15.197], [7.465, 6.762, 19.931], [5.795, 0.436, 21.644], [7.538, 5.722, 23.603], [7.547, 7.096, 22.13], [4.044, 0.47, 23.599], [2.288, 2.957, 21.846], [9.296, 0.436, 21.639], [2.284, 5.685, 21.648], [2.626, 1.866, 17.843], [4.648, 4.013, 16.457], [6.172, 3.868, 18.656], [10.18, 0.837, 11.423], [0.541, 5.718, 23.608], [2.299, 9.679, 23.231], [7.436, 1.716, 19.878], [9.289, 2.964, 21.837], [5.716, 10.009, 15.103], [9.037, 1.596, 17.481], [8.506, 2.01, 14.92], [10.291, 10.382, 14.587], [1.555, 1.4, 14.882], [0.144, 5.425, 16.592], [5.429, 2.733, 12.623], [7.426, 3.164, 19.286], [9.818, 6.241, 12.458], [8.553, 4.073, 16.628], [3.698, 4.576, 19.258], [5.05, 9.006, 14.068], [0.282, 3.034, 15.875], [5.615, 0.701, 10.901], [3.739, 1.785, 15.1], [5.966, 6.347, 17.761], [8.063, 10.387, 14.534], [7.803, 3.083, 12.992], [7.406, 8.015, 17.86]]}, "structure_after_r2SCAN": {"cell_angstrom": [10.5, 10.5, 29.0], "elements": "Si O Si O O O O O O Si O O Si O O O Si O O O Si O O O Si O O O O O Si O Si Si Si Si Si Si O O O O O Si Si O O O Si O O Si O Si Si O O Si O Si O O O O Si O O O O O Si O O O O Hf O O O O Hf O O Hf O Hf Hf O O O O O Hf O Hf O Hf O Hf Hf Hf O Hf O Hf O Hf O Hf O O Hf O O Hf O Hf O O O O O O Hf Hf Hf Hf O O O O Hf O O O O O O O O O Hf O O O O O O Gd Gd O Be Gd O O Be O O O O Gd Gd Gd", "tags": "1101011001111011100000001111101011110001110010010010100110011011100100011222211212221212111121121112121222112221121122111211122112222222111122121111111111111111111", "positions_angstrom": [[8.566, 0.656, 11.09], [5.676, 8.859, 9.98], [9.562, 9.841, 6.624], [1.74, 10.302, 13.052], [8.583, 8.67, 6.016], [1.421, 2.711, 12.526], [-0.114, 8.424, 12.64], [3.155, 3.699, 8.179], [9.185, 4.072, 5.919], [2.358, 6.469, 10.838], [5.158, 9.348, 12.538], [3.359, 9.708, 10.592], [7.239, 8.552, 9.796], [2.905, 9.26, 7.912], [1.818, 7.656, 9.872], [5.63, 3.215, 9.98], [2.299, 9.172, 9.448], [1.441, 1.63, 7.615], [7.373, 2.01, 6.099], [2.531, 6.176, 7.629], [7.741, 3.559, 6.55], [5.068, 5.57, 7.909], [2.299, 7.861, 5.689], [6.284, 1.317, 8.37], [4.925, 9.797, 11.064], [1.106, 3.038, 9.928], [8.172, 9.8, 10.255], [7.631, 5.361, 12.345], [3.263, 1.974, 10.863], [8.574, 0.166, 7.641], [6.847, 6.734, 12.157], [7.752, 3.458, 8.206], [3.991, 6.702, 13.27], [6.903, 2.537, 9.242], [4.813, 2.236, 11.052], [9.164, 2.884, 16.074], [7.122, 0.737, 7.114], [2.515, 6.272, 6.012], [0.587, 4.054, 7.635], [4.284, 7.778, 14.4], [7.814, 0.758, 12.521], [3.469, 5.614, 10.029], [2.121, 0.061, 5.711], [1.067, 1.28, 6.046], [8.144, 7.289, 14.714], [4.037, 5.784, 5.535], [10.129, 0.573, 5.712], [1.156, 10.245, 9.709], [3.575, 5.255, 8.463], [0.416, 9.106, 7.136], [9.736, 4.016, 11.88], [7.108, 8.424, 6.715], [8.317, 8.644, 15.575], [5.492, 5.781, 6.348], [1.964, 9.177, 6.586], [7.578, 7.274, 10.765], [5.284, 6.55, 12.245], [1.657, 3.068, 8.351], [7.347, 8.009, 8.275], [0.74, 3.706, 11.422], [9.44, 6.341, 14.418], [6.373, 9.893, 6.556], [2.821, 7.141, 12.209], [1.186, 5.368, 11.26], [0.607, 9.268, 13.804], [0.985, 2.749, 5.337], [1.237, 5.369, 5.463], [7.963, 2.037, 10.365], [6.233, 7.219, 6.082], [6.572, 4.59, 6.022], [0.334, 4.105, 6.034], [7.58, 7.77, 13.223], [5.26, 9.594, 17.806], [2.15, 8.382, 21.548], [0.387, 3.448, 23.363], [3.899, 7.268, 21.834], [5.645, 5.862, 21.349], [0.342, 1.694, 19.71], [3.974, 1.692, 19.669], [7.403, 0.641, 23.3], [5.839, 0.463, 19.144], [3.895, 3.452, 23.361], [0.394, 0.639, 23.306], [3.893, 2.017, 21.836], [8.388, 4.24, 19.21], [0.399, 7.265, 21.841], [4.503, 3.534, 14.247], [7.391, 3.451, 23.359], [5.376, 1.576, 17.444], [6.944, 6.488, 15.377], [2.454, 10.249, 15.876], [3.579, 5.207, 13.756], [9.141, 4.601, 22.936], [6.393, 3.883, 14.578], [9.277, 5.908, 19.252], [2.137, 0.605, 21.351], [9.198, 0.764, 18.935], [2.574, 9.68, 18.431], [1.608, 0.826, 11.325], [2.141, 4.6, 22.936], [2.107, 0.871, 19.182], [5.643, 3.133, 21.541], [1.333, 8.98, 16.981], [3.892, 5.892, 23.302], [0.389, 2.015, 21.834], [3.905, 8.7, 23.363], [4.356, 0.196, 16.308], [0.409, 7.164, 19.818], [5.644, 4.602, 22.93], [7.399, 8.701, 23.361], [5.65, 8.385, 21.539], [5.376, 5.828, 19.309], [9.1, 6.799, 17.458], [9.142, 5.861, 21.355], [2.031, 6.164, 19.149], [1.776, 7.059, 17.355], [9.152, 9.853, 22.932], [9.152, 8.383, 21.548], [3.886, 7.093, 19.736], [0.518, 5.003, 18.443], [7.606, 9.973, 18.916], [0.404, 8.698, 23.368], [10.435, 10.042, 17.978], [6.47, 4.87, 16.378], [4.056, 3.119, 17.905], [7.394, 2.017, 21.83], [5.652, 9.85, 22.931], [0.967, 8.272, 15.057], [7.311, 6.933, 19.649], [5.646, 0.608, 21.349], [7.39, 5.893, 23.308], [7.399, 7.268, 21.835], [3.896, 0.641, 23.304], [2.14, 3.129, 21.551], [9.148, 0.608, 21.344], [2.135, 5.857, 21.353], [2.485, 1.962, 17.521], [4.49, 4.148, 16.24], [6.003, 3.984, 18.397], [10.11, 0.961, 11.339], [0.393, 5.89, 23.313], [2.15, 9.85, 22.936], [7.307, 1.898, 19.622], [9.141, 3.135, 21.543], [5.672, 10.06, 15.011], [8.905, 1.754, 17.221], [8.539, 2.267, 14.693], [10.273, 10.511, 14.543], [1.472, 1.565, 14.827], [0.151, 5.704, 16.325], [5.293, 2.855, 12.478], [7.284, 3.328, 19.011], [9.699, 6.409, 12.202], [8.404, 4.27, 16.439], [3.55, 4.692, 19.0], [5.027, 9.046, 13.989], [0.224, 3.288, 15.768], [5.504, 0.785, 10.858], [3.715, 1.848, 14.934], [5.758, 6.46, 17.521], [8.012, 10.599, 14.556], [7.725, 3.196, 12.803], [7.215, 8.144, 17.594]]}, "run_times": ["melt and quench of 2 cells with the learned potential PET-MAD, 64 runs (163 atoms): 2,070 to 7,181 s each on 4 vCPUs (AMD EPYC, Intel Xeon).", "r²SCAN relaxation in VASP, 127 runs (163 atoms): 736 to 7,932 s each on 16 vCPUs (AMD EPYC, Intel Xeon).", "HSE06 single point in VASP, 4 runs (163 atoms): 1,262 to 3,246 s each on 16 vCPUs (AMD EPYC)."]}